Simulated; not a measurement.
{"formula": "K2PbNiO4", "space_group": "C2", "property": "magnetic ordering temperature, exchange couplings and magnons", "method": {"name": "r²SCAN+U (U = 2.4 eV on Ni) fit to collinear orders' energies, with a classical Monte Carlo", "program": "The DFT code and UppASD 6.0.2", "known_error": "On oxides and fluorides with a U it was mostly too low, and came within a quarter of the measured ordering temperature for 7 of 9 in our first test but only 1 of 11 in a second, where it gave 0.1 to 2 times the measured one, and it was far too high for a ferromagnetic iodide."}, "notes": ["The couplings are from the energies of collinear orders, with the relaxed crystal held. 20 runs were made, in cells of up to 32 atoms. The k-meshes have 32 to 90 points.", "The Curie–Weiss temperature is much rougher than an ordering temperature, and can have the wrong sign where couplings compete.", "A coupling's neighbours are the number of such pairs that an atom of its first site has, on average.", "With the same couplings, quantum spins S would have mean-field and Curie–Weiss temperatures (S + 1)/S times as large as these classical ones.", "With a U the couplings and magnons may still be too strong. Classical spins order too low, which can hide that in the temperature.", "The values leave out spin–orbit coupling.", "The remaining notes are on the crystal's structure and ground state.", "In our tests on oxides of divalent Mn or Ni, the gap in r²SCAN with a U was mostly too narrow, by up to 1.8 eV.", "r²SCAN+U can choose the wrong magnetic order, or give one to a crystal that really has none."], "values": {"curie_temperature_K": 9.0, "mean_field_temperature_K": 11, "curie_weiss_temperature_K": 11, "model_keeps_the_order": true, "magnon_bandwidth_meV": 4.9, "spin_wave_stiffness_meV_Å2": 15, "exchange_stiffness_pJ_per_m": 0.1, "mean_spins_with_what_they_induce_μB": {"Ni": 2.0}, "chief_couplings": [{"pair": "Ni–Ni", "distance_Å": 5.4, "neighbours": 4, "J_meV": 0.37}, {"pair": "Ni–Ni", "distance_Å": 5.83, "neighbours": 4, "J_meV": 0.24}, {"pair": "Ni–Ni", "distance_Å": 5.97, "neighbours": 2, "J_meV": 0.07}, {"pair": "Ni–Ni", "distance_Å": 6.0, "neighbours": 2, "J_meV": 0.21}, {"pair": "Ni–Ni", "distance_Å": 7.87, "neighbours": 2, "J_meV": -0.01}]}, "structure": {"cell": {"a": 7.869, "b": 7.39, "c": 5.966, "beta": 130.95}, "sites": [["K", "2a", 0, 0, 0], ["K", "2b", 0, 0.2366, 0.5], ["Pb", "2a", 0, 0.5167, 0], ["Ni", "2b", 0, 0.7631, 0.5], ["O", "4c", 0.163, 0.6898, 0.9111], ["O", "4c", 0.2435, 0.9089, 0.5827]], "relaxed_in": "r²SCAN+U (U = 2.4 eV on Ni)", "starting_structure": "a calculated one from the Alexandria database"}, "ground_state": {"method": "r²SCAN+U", "program": "dft", "energy_above_hull_meV_per_atom": 97, "magnetic_order": "ferromagnetic"}, "notes_on_the_results": {"notes": ["They are fitted to E = −Σ J e·e over pairs of unit vectors, so a positive J favours parallel spins. There are 7 couplings, out to 9.0 Å, which take in those of longer bonds. Of the couplings, 2 are too small to tell from none, and taken as none. The fit misses the energies by 0.01 meV per spin, where those energies span 2.4 meV per spin.", "All of one atom's couplings add up to: Ni +2.96 meV.", "In the model this order is stable against every small turn, so no spiral, canting or other order lies lower.", "The magnons are from linear spin-wave theory without anisotropy. Their stiffness is the geometric mean of three principal values that run from 13 to 18 meV Å²."]}, "run_times": {"this_property": ["r²SCAN+U single point, 18 runs (spin-polarised): from 11 s (16 atoms, 72 k-points) to 51 s (32 atoms, 36 k-points) on 16 vCPUs, summing to 11 min.", "r²SCAN+U single point, 2 runs (16 atoms, 64 k-points, spin-polarised): 30 to 40 s each on 4 vCPUs (Intel Xeon).", "UppASD, classical Heisenberg Monte Carlo temperature scan with the model's ground state and spin waves (1 spin and 7 couplings per cell, supercells of some thousands of spins): 14 s on 16 vCPUs (Intel Xeon).", "Together these used 3.0 vCPU-hours."]}}